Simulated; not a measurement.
{"formula": "HfRh5Al4", "space_group": "P4/mmm", "property": "plasma frequency and Fermi velocity", "method": {"name": "r²SCAN", "program": "The DFT code and BoltzTraP2 26.3.1", "known_error": "In our tests on 28 metals, its plasma frequencies missed the measured ones by 13% in the median and were mostly too high, most of all in the magnets Fe and FeSn, at 1.7 and 2.6 times the measured."}, "notes": ["BoltzTraP2 interpolated the bands from 366 irreducible k-points. The sums over the Fermi surface are at 300 K, without spin–orbit coupling. The plasma frequency is Drude's, unscreened. All electrons are taken to have one mean free path λ, which isn't calculated. Correlations that make electrons heavier are left out."], "values": {"plasma_frequency_eV": 4.28, "rms_fermi_velocity_1e5_m_per_s": 6.58, "resistivity_times_mean_free_path_1e-16_ohm_m2": 19.7, "lowest_plasma_frequency_eV": 4.24, "highest_plasma_frequency_eV": 4.29, "resistivity_times_mean_free_path_along_best_axis_1e-16_ohm_m2": 18.9, "resistivity_times_mean_free_path_along_worst_axis_1e-16_ohm_m2": 21.5}, "structure": {"cell": {"a": 2.968, "c": 15.874}, "sites": [["Hf", "1a", 0, 0, 0], ["Rh", "1d", 0.5, 0.5, 0.5], ["Rh", "2h", 0.5, 0.5, 0.1204], ["Rh", "2h", 0.5, 0.5, 0.3121], ["Al", "2g", 0, 0, 0.2137], ["Al", "2g", 0, 0, 0.4049]], "relaxed_in": "r²SCAN", "starting_structure": "a calculated one from the Alexandria database"}, "ground_state": {"method": "r²SCAN", "program": "dft", "energy_above_hull_meV_per_atom": 27, "magnetic_order": "none"}, "notes_on_the_results": {"notes": ["The plasma frequency is 4.29 eV in the ab plane and 4.24 along c, with a root mean square of 4.28. On their own k-mesh, these sums have 0.23 states per eV and atom at the Fermi level.", "The resistivity times λ is 18.9 × 10⁻¹⁶ Ω m² in the ab plane and 21.5 along c, with a harmonic mean of 19.7."]}, "run_times": {"this_property": ["r²SCAN single point with band energies (10 atoms, 507 k-points, bands at 63 k-points): 25 s on 4 vCPUs (AMD EPYC).", "r²SCAN single point with band energies, 4 runs (10 atoms, 507 k-points): from 10 s (bands at 156 k-points) to 14 s (bands at 320 k-points) on 16 vCPUs (AMD EPYC), summing to 50 s.", "BoltzTraP2, band interpolation and Boltzmann transport, 3 runs (10 atoms): from 19 s (10 bands, 63 irreducible k-points) to 22 s (13 bands, 366 irreducible k-points) on 4 vCPUs (Intel Xeon), summing to 60 s.", "Together these used 19 vCPU-minutes."]}}